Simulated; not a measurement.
{"formula": "Ti2W", "space_group": "P2_1/m", "property": "Bader charges", "method": {"name": "r²SCAN, with Bader's analysis of the density", "program": "our DFT code", "known_error": "In our tests on over 100 crystals, our DFT code's and VASP's mean charges of an element differed by 0.01 e in the median, and by about 0.3 e at most, in perchlorates, where our DFT code's match a calculation with all the electrons."}, "notes": ["Sites are numbered by element in the order of the structure's list, and are given only where an element's atoms differ by 0.05 e or more.", "A Bader charge is not an oxidation state: in a salt it's usually smaller, and in an alloy it also counts how the atoms share the space.", "Our own script averages the atoms' charges, and gives any maximum of the density on a bond between two like atoms of a non-metal or metalloid to those atoms.", "Electrons between the atoms, as in an electride, count as an atom's unless the density has a maximum there.", "The values leave out spin–orbit coupling.", "The remaining notes are on the crystal's structure and ground state.", "r²SCAN can give a metal moments that are too large, or that the real one lacks, and can choose the wrong order."], "caution": "The crystal's structure or ground state is in some doubt; see the notes after the results.", "values": {"mean_charges_e": {"Ti": 0.72, "W": -1.44}, "charges_of_unlike_sites_e": {"Ti1": 0.63, "Ti2": 0.95, "Ti3": 0.64, "Ti4": 0.21, "Ti5": 1.04, "Ti6": 0.91, "Ti7": 0.82, "Ti8": 0.57, "W1": -1.57, "W2": -0.9, "W3": -1.63, "W4": -1.68}, "mean_basin_volumes_Å3": {"Ti": 13.1, "W": 23.3}}, "structure": {"cell": {"a": 8.394, "b": 4.495, "c": 11.184, "beta": 110.16}, "sites": [["Ti", "2e", 0.0631, 0.25, 0.3412], ["Ti", "2e", 0.0899, 0.25, 0.5965], ["Ti", "2e", 0.0949, 0.25, 0.8497], ["Ti", "2e", 0.0998, 0.25, 0.1139], ["Ti", "2e", 0.4055, 0.25, 0.516], ["Ti", "2e", 0.4302, 0.25, 0.0302], ["Ti", "2e", 0.7424, 0.25, 0.6856], ["Ti", "2e", 0.7518, 0.25, 0.9475], ["W", "2e", 0.4252, 0.25, 0.2757], ["W", "2e", 0.4229, 0.25, 0.7728], ["W", "2e", 0.7441, 0.25, 0.1934], ["W", "2e", 0.7459, 0.25, 0.4354]], "relaxed_in": "r²SCAN", "starting_structure": "a calculated one from the Open Quantum Materials Database"}, "ground_state": {"method": "r²SCAN", "program": "our DFT code", "energy_above_hull_meV_per_atom": 77, "magnetic_order": "ferromagnetic", "kind_of_order_is_decided_in_this_method": false}, "notes_on_the_results": {"notes": ["The remaining notes are on the crystal's structure and ground state.", "Another structure of this formula, one from Alexandria in space group P-3m1, lies 31 meV per atom below the crystal.", "The magnetic order is undecided, since the lowest states are too close to rank with confidence."]}, "run_times": {"this_property": ["Our DFT code, r²SCAN single point with Bader charges (24 atoms, 288 k-points, spin-polarised): 5.1 min on 16 vCPUs (Intel Xeon)."]}}